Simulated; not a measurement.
{"formula": "LiNb3O8", "space_group": "P2_1/c", "property": "band gap", "method": {"name": "HSE06, without phonons or spin–orbit coupling, but for the values that name the coupling", "program": "dft", "known_error": "In our tests on 35 oxides of early transition metals to which it gave over 4 eV, HSE06's gap was always wider than the measured one, mostly an edge of absorption, by 1.0 eV on average."}, "notes": ["HSE06's band edges were sought on its k-mesh, at points where the ground state's bands lie at or near their edges, and where its own levels pointed to a narrower gap. So a place that symmetry doesn't fix is usually taken from those bands, and is only rough.", "Coordinates of k are in the reciprocal axes of the conventional cell."], "values": {"band_gap_eV": 4.64, "gap_type": "indirect", "valence_top_at": "zone-boundary point k = (0.5, 0, 0)", "conduction_bottom_at": "near k = (0, 0.28, 0)", "least_direct_gap_eV": 4.68, "least_direct_gap_at": "Γ", "band_gap_with_spin_orbit_eV": 4.63}, "measured": ["Measured: band gap 3.71 eV (powder, diffuse reflectance).", "Measured: band gap 3.76 eV (powder, diffuse reflectance).", "Measured: band gap 3.89 eV (powder, optical absorption edge)."], "structure": {"cell": {"a": 7.492, "b": 5.025, "c": 15.326, "beta": 107.31}, "sites": [["Li", "4e", 0.2395, 0.2426, 0.0794], ["Nb", "4e", 0.0189, 0.7417, 0.1648], ["Nb", "4e", 0.2516, 0.7453, 0.4257], ["Nb", "4e", 0.4912, 0.2336, 0.3314], ["O", "4e", 0.0003, 0.0626, 0.0986], ["O", "4e", 0.085, 0.584, 0.7838], ["O", "4e", 0.1479, 0.0668, 0.451], ["O", "4e", 0.2364, 0.5975, 0.155], ["O", "4e", 0.2789, 0.0813, 0.8451], ["O", "4e", 0.3527, 0.6032, 0.5395], ["O", "4e", 0.4143, 0.068, 0.2177], ["O", "4e", 0.4612, 0.578, 0.8994]], "relaxed_in": "r²SCAN", "starting_structure": "a measured one from the Crystallography Open Database"}, "ground_state": {"method": "r²SCAN", "program": "dft", "energy_above_hull_meV_per_atom": 0, "band_gap_eV": 3.6, "magnetic_order": "none"}, "notes_on_the_results": {"notes": ["The gap with spin–orbit coupling is HSE06's, less the 0.01 eV that the coupling takes from the gap in r²SCAN on this structure."]}, "run_times": {"this_property": ["HSE06 single point with band energies (48 atoms, 12 k-points, bands at 4 k-points): 4.0 min on 16 vCPUs (AMD EPYC).", "r²SCAN+SOC single point with band energies (48 atoms, 18 k-points, with a search for the band edges): 91 min on 16 vCPUs (AMD EPYC).", "Together these used 25 vCPU-hours.", "Of these, the runs added for a study of the band edges with spin–orbit coupling used 24 vCPU-hours."]}}